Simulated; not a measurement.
{"formula": "MoO3", "space_group": "Pc", "property": "Seebeck coefficient against doping and temperature", "of": {"carriers": "holes"}, "method": {"name": "Boltzmann equation at a constant relaxation time, on HSE06's bands with spin–orbit coupling, as our own script fitted them to its levels and r²SCAN's", "program": "The DFT code and BoltzTraP2 26.3.1", "known_error": "In our only tests with gaps over 1 eV in r²SCAN, on three oxides and TiCoSb, whose gaps reach 2.2 eV, it fell short of all 14 measured coefficients, typically by a third."}, "notes": ["BoltzTraP2 interpolated the bands from 213 k-points that symmetry leaves distinct, and misses further points near the edges by about 1 meV.", "Each mass is that of one parabolic band with as many holes and the same conductivity or Seebeck coefficient.", "While one sign of carrier conducts, the coefficient depends on how the relaxation time changes with energy, and not on its length. The second set of values has scattering in proportion to the density of states, which in doped crystals missed measurements by more, nearly always falling short, and sometimes had the wrong sign.", "The highest power factor is sought among the dopings of 10¹⁷ to 10²¹ per cm³ that give the coefficient the carriers' own sign, and leave the Fermi level within 0.5 eV of the gap.", "Doping only moves the Fermi level in the static crystal's bands, which is crude at 10²¹ per cm³. Phonon drag and polarons are left out, and whether the crystal can be so doped or so heated isn't calculated.", "The remaining notes are on the crystal's structure and ground state.", "The gap in r²SCAN+rVV10 is typically 20 to 30% too narrow, by our tests."], "caution": "Some of these results are doubtful; see the notes after them.", "values": {"net_doping_per_cm3": [1e+18, 1e+19, 1e+20, 1e+21], "seebeck_coefficient_microvolt_per_K": {"300 K": [650, 452, 254, 67], "600 K": [707, 509, 310, 114], "900 K": [740, 541, 343, 145]}, "seebeck_coefficient_with_scattering_by_density_of_states_microvolt_per_K": {"300 K": [650, 452, 254, 67], "600 K": [706, 508, 309, 111], "900 K": [734, 536, 337, 135]}, "seebeck_coefficient_by_axis_microvolt_per_K": {"best conducting": {"300 K": [650, 451, 253, 67], "600 K": [707, 508, 310, 115], "900 K": [742, 543, 345, 148]}, "second": {"300 K": [652, 453, 255, 69], "600 K": [708, 510, 311, 114], "900 K": [737, 539, 340, 139]}, "third": {"300 K": [631, 433, 235, 72], "600 K": [706, 508, 311, 133], "900 K": [767, 572, 376, 198]}}, "conductivity_over_relaxation_time_1e18_per_ohm_m_s": {"300 K": [0.011, 0.11, 1.1, 11], "600 K": [0.011, 0.11, 1.1, 11], "900 K": [0.011, 0.11, 1.1, 11]}, "conductivity_over_relaxation_time_by_axis_1e18_per_ohm_m_s": {"best conducting": {"300 K": [0.02, 0.2, 2.0, 20], "600 K": [0.02, 0.2, 2.0, 20], "900 K": [0.02, 0.2, 2.0, 20]}, "second": {"300 K": [0.012, 0.12, 1.2, 13], "600 K": [0.013, 0.13, 1.3, 13], "900 K": [0.013, 0.13, 1.3, 12]}, "third": {"300 K": [1.6e-05, 0.00016, 0.0015, 0.013], "600 K": [1.4e-05, 0.00014, 0.0014, 0.014], "900 K": [1.5e-05, 0.00015, 0.0015, 0.016]}}, "fermi_level_below_the_valence_band_top_eV": {"300 K": [-0.14, -0.08, -0.02, 0.1], "600 K": [-0.32, -0.2, -0.08, 0.1], "900 K": [-0.51, -0.33, -0.15, 0.08]}, "conductivity_mass_in_electron_masses": {"300 K": [2.6, 2.6, 2.6, 2.6], "600 K": [2.6, 2.6, 2.6, 2.6], "900 K": [2.6, 2.6, 2.6, 2.6]}, "seebeck_mass_in_electron_masses": {"300 K": [3.4, 3.4, 3.2, 2.3], "600 K": [2.6, 2.6, 2.6, 2.1], "900 K": [2.2, 2.2, 2.2, 1.9]}, "highest_power_factor_over_relaxation_time_1e10_W_per_m_K2_s": {"300 K": 8.3, "600 K": 16, "900 K": 23}, "doping_at_that_power_factor_per_cm3": {"300 K": 3e+20, "600 K": 5e+20, "900 K": 7e+20}, "seebeck_coefficient_at_that_power_factor_microvolt_per_K": {"300 K": 168, "600 K": 168, "900 K": 174}, "gap_of_these_bands_eV": 2.39}, "structure": {"cell": {"a": 8.363, "b": 4.878, "c": 5.328, "beta": 112.34}, "sites": [["Mo", "2a", 0, 0.23, 0], ["Mo", "2a", 0.4989, 0.2696, 0.2446], ["O", "2a", -0.024, 0.5398, 0.1695], ["O", "2a", 0.107, -0.0299, 0.8019], ["O", "2a", 0.2937, 0.39, 0.1203], ["O", "2a", 0.482, 0.0244, 0.9339], ["O", "2a", 0.6026, 0.5064, 1.0299], ["O", "2a", 0.8024, 0.0815, 0.8817]], "relaxed_in": "r²SCAN+rVV10", "starting_structure": "a calculated one from the Materials Project"}, "ground_state": {"method": "r²SCAN+rVV10", "program": "dft", "energy_above_hull_meV_per_atom": 79, "magnetic_order": "none"}, "notes_on_the_results": {"notes": ["The bands are r²SCAN's, corrected by a fit to HSE06's own levels at 41 k-points. Near the edges the fit misses a point that is left out of it by about 1 meV, on average.", "The bands have a gap of 2.39 eV, against a gap of 1.56 eV in r²SCAN with spin–orbit coupling.", "Within 0.3 eV of their top, the valence bands have maxima at the zone-boundary point k = (0.5, 0, 0) (one valley). Here k is in the reciprocal axes of the conventional cell. Valleys with a barrier of under 15 meV between them count as one.", "The values without an axis are for grains of all orientations side by side. In so low a symmetry the axes are the conductivity's principal ones, which are found anew at each doping and temperature. It can conduct under 5% as well along the third as it does at best, so the coefficient there is of little use.", "The remaining notes are on the crystal's structure and ground state.", "The crystal's relaxation moved far from the starting structure.", "The crystal lies 79 meV per atom above another structure of this formula, in space group P2_1/c.", "Another structure of this formula, a measured one (COD 9014987) in space group Pnma, lies 55 meV per atom below the crystal."]}, "run_times": {"this_property": ["r²SCAN single point (16 atoms, 48 k-points): 11 s on 4 vCPUs (AMD EPYC).", "r²SCAN single point (16 atoms, 192 k-points): 12 s on 16 vCPUs (Intel Xeon).", "r²SCAN single point with band energies (16 atoms, 48 k-points, bands at 113 k-points): 10 s on 16 vCPUs (AMD EPYC).", "r²SCAN single point with band energies, 2 runs (16 atoms, 48 k-points): 9 s (bands at 10 k-points) and 16 s (bands at 25 k-points) on 4 vCPUs (AMD EPYC).", "r²SCAN+SOC single point with band energies, 5 runs (16 atoms, 48 k-points): from 13 s (bands at 11 k-points) to 42 s (bands at 97 k-points) on 16 vCPUs (AMD EPYC), summing to 2.1 min.", "Gaussian-process model of a hybrid's correction to the bands, 3 runs: 1 to 3 s each on 4 vCPUs (AMD EPYC), summing to 6 s.", "HSE06+SOC single point with band energies, 2 runs (16 atoms, 24 k-points, light settings): 2.4 min (bands at 12 k-points) and 3.3 min (bands at 18 k-points) on 16 vCPUs (AMD EPYC).", "BoltzTraP2, band interpolation and Boltzmann transport (16 atoms, 20 bands, 213 irreducible k-points): 10 s on 4 vCPUs (AMD EPYC).", "BoltzTraP2, band interpolation and search for valleys (16 atoms, 20 bands, 213 irreducible k-points): 4 s on 4 vCPUs (AMD EPYC).", "Together these used 2.2 vCPU-hours."]}}